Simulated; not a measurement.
{"formula": "AlPO4", "space_group": "P3_121", "property": "lattice thermal conductivity", "of": {"temperature_K": 600}, "method": {"name": "the phonons' Boltzmann equation with three-phonon, four-phonon and isotope scattering, and wave-like tunnelling between branches, on forces from r²SCAN", "program": "The DFT code, and phono3py 4.13, with our own scripts for the force constants, the four-phonon rates and the isotopes' scattering", "known_error": "In our test of r²SCAN near 300 K on 44 crystals that are bonded in three dimensions, it lay typically 13% above single crystals' measured values and 50% above polycrystals', and one in ten was off by a factor of 2. Our first tests had four-phonon rates from the quartic constants alone. With this record's method, on r²SCAN's or r²SCAN+rVV10's forces from the DFT code, 68 crystals' conductivities near 300 K lay a median of 12% above their measured values, and missed them by a factor of 1.3 on average. Most of those have no molecular ion."}, "notes": ["The conductivity is a mean over directions, for the perfect lattice as it is at 0 K, whether or not that survives to this temperature.", "The force constants were fitted to the forces in 78 randomly displaced supercells, with Born charges found by perturbation theory with r²SCAN.", "The strongest bonds set the cubic forces' share, which says little of a loosely held atom.", "The carriers' medians are weighted by the heat that each mode carries, and that of the free path needn't be the product of the other two. These medians follow whichever modes still carry the heat, so more scattering can raise them.", "Branches are counted from the lowest at each wavevector.", "The phonons' mesh has 405 wavevectors, and a listed mode's share of the heat is that of all its equivalent wavevectors together. The modes nearest Γ also stand for the longer waves that the mesh misses, so their shares, and those of the lowest frequencies, depend on the mesh.", "Tunnelling between branches is in the conductivity, and is left out of the shares of the heat and of the medians.", "The grains' walls are taken to scatter every phonon. The values by axis within one grain have the bulk crystal's tunnelling.", "An element's sites are numbered in the order in which the structure lists them.", "Wavevectors q are in the reciprocal axes of the conventional cell.", "The remaining notes are on the crystal's structure and ground state.", "The gap in r²SCAN is typically 20 to 30% too narrow, by our tests."], "structure": {"cell": {"a": 4.952, "c": 10.972}, "sites": [["Al", "3a", 0.4658, 0, "1/3"], ["P", "3b", 0.4659, 0, "5/6"], ["O", "6c", 0.1229, 0.7069, 0.2694], ["O", "6c", 0.1557, 0.7413, 0.7833]], "relaxed_in": "r²SCAN", "starting_structure": "a measured one from the Crystallography Open Database"}, "values": {"conductivity_W_per_m_K": 3.1, "conductivity_by_axis_W_per_m_K": {"a": 2.3, "b": 2.3, "c": 4.5}, "isotopically_pure_conductivity_W_per_m_K": 3.1, "conductivity_in_100_nm_grains_W_per_m_K": 2.7, "conductivity_by_axis_within_one_100_nm_grain_W_per_m_K": {"a": 2.1, "b": 2.1, "c": 4.0}, "frequency_below_which_heat_is_carried_in_100_nm_grains_cm-1": {"50%": 85, "90%": 346}, "percent_of_heat_by_the_lowest_three_branches_in_100_nm_grains": 47, "lattice_thermal_diffusivity_mm2_per_s": 1.1, "isochoric_heat_capacity_MJ_per_m3_K": 2.67, "heat_carriers": {"median_free_path_nm": null, "median_speed_km_per_s": 2.8, "median_lifetime_ps": null, "percent_of_heat_capacity_that_carries_half_the_heat": null}, "frequency_below_which_heat_is_carried_cm-1": {"50%": 75, "90%": 332}, "percent_of_heat_by_frequency_cm-1": {"0 to 50": 30, "50 to 100": 36, "100 to 150": 10, "150 to 200": 5, "200 to 250": 4, "250 to 300": 2, "300 to 350": 4, "350 to 400": 2, "400 to 450": 2, "over 450": 5}, "percent_of_heat_by_branch": {"1": 13, "2": 24, "3": 16, "4": 9, "5": 6, "6": 2, "7 to 54": 29}, "modes_that_carry_the_most_heat": [{"branch": 2, "at": "q = (1/9, 0, 0)", "equivalent_wavevectors": 6, "frequency_cm-1": 34, "speed_km_per_s": 4.9, "lifetime_ps": null, "percent_of_heat": null}, {"branch": 3, "at": "q = (1/9, 0, 0)", "equivalent_wavevectors": 6, "frequency_cm-1": 44, "speed_km_per_s": 5.3, "lifetime_ps": null, "percent_of_heat": null}, {"branch": 2, "at": "q = (1/9, 0, 1/5)", "equivalent_wavevectors": 6, "frequency_cm-1": 38, "speed_km_per_s": 4.1, "lifetime_ps": null, "percent_of_heat": null}, {"branch": 3, "at": "q = (0, 0, 1/5)", "equivalent_wavevectors": 2, "frequency_cm-1": 34, "speed_km_per_s": 5.5, "lifetime_ps": null, "percent_of_heat": null}, {"branch": 2, "at": "q = (0, 1/9, 1/5)", "equivalent_wavevectors": 6, "frequency_cm-1": 42, "speed_km_per_s": 3.9, "lifetime_ps": null, "percent_of_heat": null}, {"branch": 2, "at": "q = (0, 0, 1/5)", "equivalent_wavevectors": 2, "frequency_cm-1": 27, "speed_km_per_s": 4.7, "lifetime_ps": null, "percent_of_heat": null}, {"branch": 1, "at": "q = (1/9, 0, 0)", "equivalent_wavevectors": 6, "frequency_cm-1": 28, "speed_km_per_s": 2.9, "lifetime_ps": null, "percent_of_heat": null}, {"branch": 3, "at": "q = (0, 1/9, 1/5)", "equivalent_wavevectors": 6, "frequency_cm-1": 55, "speed_km_per_s": 5.2, "lifetime_ps": null, "percent_of_heat": null}], "heat_capacity_weighted_anharmonic_linewidth_percent_of_frequency": 3.1, "cubic_forces_at_classical_thermal_displacements_percent_of_harmonic": 18, "four_phonon_percent_of_heat_carrying_phonons_scattering": 9, "tunnelling_percent_of_conductivity": 25}, "ground_state": {"method": "r²SCAN", "program": "dft", "energy_above_hull_meV_per_atom": 0, "magnetic_order": "none"}, "notes_on_the_results": {"notes": ["The isotopes' scattering is by Tamura's formula, with each atom's density of modes from our own sum over 18,518 wavevectors, in place of phono3py's widths.", "The four-phonon rates are our own sum of the golden rule. Beside the quartic constants, their amplitude has the cubic ones in second order, which cancel much of the quartic term where stiff bonds swing.", "Resonances, which the three-phonon rates already count, are subtracted from the four-phonon ones, and a rate that then falls below zero is set to zero.", "In a piezoelectric crystal single modes' lifetimes are sensitive to the dynamical quadrupoles, which are left out. So the listed modes have no lifetimes or shares of the heat, and only the speed is given for the carriers.", "The conductivity would be 8% higher without four-phonon scattering, and 1% lower in the relaxation-time approximation.", "Our own correction for the longest sound waves, which phono3py's mesh samples poorly, gives 9% of the conductivity.", "Tunnelling isn't calculated again for the mean values without four-phonon scattering, with one isotope of each element and in grains, but is held at 0.78 W/(m K).", "By the fitted force constants, the lowest optical mode at Γ is 49 cm⁻¹, moving the atoms mostly perpendicular to c, with 67% of its kinetic energy on O (35% on O2 and 32% on O1), 18% on P and 15% on Al; and the lowest mode of the waves that double the cell, at A, is 42 cm⁻¹, moving the atoms mostly perpendicular to c, with 59% of its kinetic energy on O (30% on O2 and 29% on O1), 22% on P and 19% on Al.", "A separate calculation of its harmonic spectrum, by frozen waves, found no imaginary mode at its own wavevectors."]}, "run_times": {"this_property": ["Drawing of randomly displaced supercells: 1 s on 4 vCPUs (AMD EPYC).", "r²SCAN single point, 42 runs: from 11 s (54 atoms, 4 k-points) to 23 s (90 atoms, 2 k-points) on 4 vCPUs (AMD EPYC), summing to 11 min.", "r²SCAN single point, 40 runs: from 7 s (54 atoms, 2×2×2 k-mesh) to 18 s (90 atoms, 6 k-points) on 16 vCPUs (AMD EPYC), summing to 6.8 min.", "r²SCAN DFPT permittivity and Born charges with their ground state (18 atoms, 75 k-points, further k-points of its own for the field's response): 10 s on 16 vCPUs (AMD EPYC).", "phono3py and our own script, phonon Boltzmann transport with three-phonon scattering and randomly sampled four-phonon processes, after a fit of force constants to given forces (18 atoms, 405 three-phonon q-points): 15 min on 16 vCPUs (AMD EPYC).", "Together these used 6.7 vCPU-hours."]}}